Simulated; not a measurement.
{"formula": "Y4TeSe3", "space_group": "Pm-3m", "property": "plasma frequency and Fermi velocity", "method": {"name": "r²SCAN+rVV10", "program": "The DFT code and BoltzTraP2 26.3.1", "known_error": "In our tests on 28 metals, its plasma frequencies missed the measured ones by 13% in the median and were mostly too high, most of all in the magnets Fe and FeSn, at 1.7 and 2.6 times the measured."}, "notes": ["BoltzTraP2 interpolated the bands from 280 irreducible k-points. The sums over the Fermi surface are at 300 K, without spin–orbit coupling. The plasma frequency is Drude's, unscreened. All electrons are taken to have one mean free path λ, which isn't calculated. Correlations that make electrons heavier are left out."], "structure": {"cell": {"a": 5.853}, "sites": [["Y", "1a", 0, 0, 0], ["Y", "3c", 0, 0.5, 0.5], ["Te", "1b", 0.5, 0.5, 0.5], ["Se", "3d", 0.5, 0, 0]], "relaxed_in": "r²SCAN+rVV10", "starting_structure": "a calculated one from the Alexandria database"}, "values": {"plasma_frequency_eV": 5.97, "rms_fermi_velocity_1e5_m_per_s": 8.16, "resistivity_times_mean_free_path_1e-16_ohm_m2": 11.7}, "ground_state": {"method": "r²SCAN+rVV10", "program": "dft", "energy_above_hull_meV_per_atom": 80, "magnetic_order": "none"}, "notes_on_the_results": {"notes": ["On their own k-mesh, these sums have 0.51 states per eV and atom at the Fermi level.", "The remaining notes are on the crystal's structure and ground state.", "Another structure of this formula, one from Alexandria in space group P6_3/mmc, lies 74 meV per atom below the crystal."]}, "run_times": {"this_property": ["r²SCAN+rVV10 single point with band energies, 2 runs (8 atoms, 256 k-points): 9 s (bands at 28 k-points) and 12 s (bands at 56 k-points) on 4 vCPUs (AMD EPYC).", "r²SCAN+rVV10 single point with band energies, 5 runs (8 atoms, 256 k-points): from 7 s to 14 s (both of those: bands at 320 k-points) on 16 vCPUs, summing to 56 s.", "BoltzTraP2, band interpolation and Boltzmann transport, 4 runs (8 atoms, 8 bands): from 12 s (56 irreducible k-points) to 16 s (280 irreducible k-points) on 4 vCPUs (AMD EPYC), summing to 57 s.", "Together these used 20 vCPU-minutes."]}}